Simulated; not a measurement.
{"formula": "ZrNb2Ga2", "space_group": "P4/mbm", "property": "electric field gradients and quadrupole couplings", "method": {"name": "r²SCAN", "program": "dft", "known_error": "In our tests on 74 crystals, 83 quadrupole couplings of various elements lay typically 10% from the measured ones, and within 25% four times in five, though small ones can be far off."}, "notes": ["The gradients are for atoms at rest. Vzz is the tensor's principal value of largest size. A coupling is the size of eQVzz/h, for the isotope's tabulated quadrupole moment Q (Stone, IAEA, INDC(NDS)-0833, 2021)."], "caution": "Some of these results are doubtful; see the notes after them.", "values": {"sites": {"Zr": {"Vzz_1e21_V_per_m2": 2.91, "asymmetry": 0.0, "isotope": "91Zr", "quadrupole_coupling_size_MHz": 12.4, "highest_NQR_line_MHz": 3.71}, "Nb": {"Vzz_1e21_V_per_m2": -4.19, "asymmetry": 0.43, "isotope": "93Nb", "quadrupole_coupling_size_MHz": 32.5, "highest_NQR_line_MHz": 5.33}, "Ga": {"Vzz_1e21_V_per_m2": -2.4, "asymmetry": 0.43, "Vzz_axis": "at right angles to c", "isotope": "69Ga", "quadrupole_coupling_size_MHz": 9.91, "highest_NQR_line_MHz": 5.11}}}, "structure": {"cell": {"a": 7.103, "c": 3.497}, "sites": [["Zr", "2a", 0, 0, 0], ["Nb", "4h", 0.1748, 0.6748, 0.5], ["Ga", "4g", 0.3765, 0.8765, 0]], "relaxed_in": "r²SCAN", "starting_structure": "a calculated one from the Open Quantum Materials Database"}, "ground_state": {"method": "r²SCAN", "program": "dft", "energy_above_hull_meV_per_atom": 51, "magnetic_order": "none"}, "notes_on_the_results": {"notes": ["By Löwdin's projections, Ga's p orbital along the axis of Vzz holds 0.88 electrons, and the two across it 0.80 each on average. These counts move charge from anions to cations, so they compare only between sites with like neighbours, and to about 0.03 electron. In our tests an imbalance of under 0.2 electron followed the gradient poorly.", "At Zr and Nb, a coarser mesh of k-points may change the gradient by up to a quarter, or by 0.04 × 10²¹ V/m² where it is small."]}, "run_times": {"this_property": ["r²SCAN single point with electric field gradients (10 atoms, 2,176 k-points): 16 s on 16 vCPUs (AMD EPYC).", "r²SCAN single point with electric field gradients (10 atoms, 1,078 k-points): 48 s on 4 vCPUs (Intel Xeon).", "r²SCAN single point (10 atoms, 504 k-points): 25 s on 4 vCPUs (AMD EPYC).", "Together these used 9.1 vCPU-minutes."]}}